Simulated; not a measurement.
{"formula": "Ag5AuF4", "space_group": "Cm", "property": "a calculation that gave no result", "of": {"calculation": "a switching path"}, "method": {"name": "a switching path, for the crystal as relaxed in r²SCAN", "program": "The DFT code for the ground state"}, "notes": ["The remaining notes are on the crystal's structure and ground state.", "r²SCAN puts Cu's and Ag's filled d levels too high, so such a compound's gap is typically 1 to 2 eV too narrow, and can close."], "structure": {"cell": {"a": 6.188, "b": 10.458, "c": 5.45, "beta": 113.61}, "sites": [["Ag", "2a", 0, 0, 0], ["Ag", "4b", 0.0274, 0.1349, 0.4536], ["Ag", "4b", 0.1131, 0.3658, 0.9967], ["Au", "2a", 0.6495, 0, 0.4417], ["F", "4b", 0.2151, 0.1606, 0.9241], ["F", "4b", 0.4183, 0.1554, 0.5295]], "relaxed_in": "r²SCAN", "starting_structure": "a calculated one from the Alexandria database"}, "ground_state": {"method": "r²SCAN", "program": "dft", "energy_above_hull_meV_per_atom": 36, "magnetic_order": "none"}, "notes_on_the_results": {"notes": ["The polarisation would be the change from a reference, a non-polar structure halfway to the reversed crystal, and each one that DFT was given couldn't be relaxed, or changed too far as it relaxed. The search found only far references, which take a large shear, or a shift of over 1.2 Å for some atom or 0.56 Å as a root mean square. A real crystal may well not switch by so long a route."]}, "run_times": {"this_calculation": ["The learned potential PET-OMat, screening of polarisation-switching paths (10 atoms, 2 paths): 12 s on 4 vCPUs (AMD EPYC).", "r²SCAN relaxation, 2 runs (10 atoms, 60 k-points): 47 s (11 steps) and 59 s (14 steps) on 4 vCPUs (Intel Xeon).", "r²SCAN relaxation, 6 runs (10 atoms): from 9 s (120 k-points, 8 steps) to 36 s (256 k-points, 8 steps) on 16 vCPUs, summing to 2.2 min.", "Together these used 43 vCPU-minutes."]}}